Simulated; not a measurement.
{"formula": "C11H11NO4", "space_group": "P-1", "property": "refractive index and optical absorption", "method": {"name": "r²SCAN+rVV10 by independent particles, moved to HSE06's gap, without excitons, local fields, phonons or spin–orbit coupling", "program": "dft", "known_error": "In our tests on three crystals of molecules or rare-gas atoms the refractive index was 6 to 9% too high, partly because their relaxed cells are denser than the measured ones."}, "notes": ["Local fields, which are strong in a molecule or a molecular ion, would lower the index most along its bonds, and can halve the birefringence, though they hardly changed a carbonate's.", "The onsets rest on HSE06's gap, which is too narrow in such crystals, and leave out excitons, which lower a real edge and so take back much of that error, or reverse it. In our two tests, that gap lay 0.3 and 0.4 eV above the measured edge of absorption.", "The remaining notes are on the crystal's structure and ground state.", "In a crystal of molecules, the gap in r²SCAN+rVV10 was typically 35 to 45% narrower than by G₀W₀ in our tests."], "structure": {"cell": {"a": 6.506, "b": 7.769, "c": 9.5, "alpha": 75.56, "beta": 87.7, "gamma": 78.25}, "sites": [["C", "2i", 0.1804, 0.3605, 0.2301], ["C", "2i", 0.1793, 0.3517, 0.376], ["C", "2i", 0.2116, 0.2031, 0.0249], ["C", "2i", 0.2138, 0.2008, 0.1813], ["C", "2i", 0.2074, 0.1647, 0.631], ["C", "2i", 0.2103, 0.1825, 0.4792], ["C", "2i", 0.2382, 0.9949, 0.723], ["C", "2i", 0.2474, 0.0247, 0.4253], ["C", "2i", 0.2774, 0.8366, 0.6715], ["C", "2i", 0.2854, 0.8495, 0.522], ["C", "2i", 0.3104, 0.6536, 0.7749], ["H", "2i", 0.06, 0.1799, -0.0042], ["H", "2i", 0.1593, 0.4888, 0.1496], ["H", "2i", 0.1569, 0.4756, 0.4129], ["H", "2i", 0.1837, 0.2855, 0.672], ["H", "2i", 0.2334, 0.3345, 0.9593], ["H", "2i", 0.2343, 0.9775, 0.8397], ["H", "2i", 0.2753, 0.9243, 0.239], ["H", "2i", 0.3351, 0.0967, 0.0014], ["H", "2i", 0.3219, 0.7357, 0.0525], ["H", "2i", 0.3496, 0.5987, 0.5629], ["H", "2i", 0.4449, 0.6647, 0.199], ["O", "2i", 0.2929, 0.6389, 0.9079], ["O", "2i", 0.3267, 0.7048, 0.468], ["O", "2i", 0.3327, 0.7618, 0.1472], ["O", "2i", 0.3543, 0.5179, 0.7164], ["N", "2i", 0.2475, 0.0412, 0.279]], "relaxed_in": "r²SCAN+rVV10", "starting_structure": "a measured one from the Crystallography Open Database"}, "values": {"refractive_index_at_long_wavelengths": 1.87, "electronic_permittivity": 3.52, "refractive_index_at_589_nm": 1.97, "refractive_index_at_589_nm_by_polarisation": {"along a": 1.56, "at 19° from b": 2.02, "at 29° from c": 2.26}, "birefringence_at_long_wavelengths": 0.573, "birefringence_at_589_nm": 0.692, "abbe_number": 10, "onset_of_direct_absorption_at_1_per_μm_eV": 3.01, "onset_above_band_gap_eV": 0.01, "onset_of_direct_absorption_at_10_per_μm_eV": 3.64, "direct_absorption_at_589_nm_per_μm": 0, "efficiency_of_an_ideal_solar_cell_0.5_μm_thick_by_direct_absorption_percent": 4.3}, "ground_state": {"method": "r²SCAN+rVV10", "program": "dft", "energy_above_hull_meV_per_atom": 146, "magnetic_order": "none"}, "notes_on_the_results": {"notes": ["Every transition is moved up by 0.71 eV, which makes the least direct gap 3.01 eV, as in HSE06. That is also its band gap, to within 0.02 eV.", "The transition across r²SCAN+rVV10's least direct gap, at Γ, is weak: its Kane energy 2|p|²/m is 0.11 eV, as a mean over polarisations. The first transition at that point whose mean Kane energy is 1 eV or more lies 1.15 eV higher.", "Some polarisation reaches 1 per μm at 3.01 eV, and each has done so by 3.91 eV. But they don't all reach it at once until 4.10 eV.", "Up to 10 eV, the mean ε₂, smoothed by 0.1 eV, has 6 peaks, of which the lowest in energy and the most prominent are 1.1 at 3.6 eV, 8.7 at 4.5 eV, 5.0 at 5.7 eV and 1.8 at 8.0 eV.", "Sunlight (AM1.5G) offers 1.9 mA/cm² above the band gap of 2.99 eV, of which a film 500 nm thick on a mirror, with no reflection at its front, absorbs 1.7. With only the radiative loss of a perfect absorber with that gap, a film's efficiency would be 4.3%."]}, "run_times": {"this_property": ["HSE06 single point with band energies (54 atoms, 24 k-points, bands at 6 k-points): 24 s on 32 vCPUs (AMD EPYC).", "r²SCAN+rVV10 single point with independent-particle optics (54 atoms, 45 k-points, 203 bands, k·p interpolation between the k-points): 40 s on 16 vCPUs (AMD EPYC).", "r²SCAN+rVV10 single point with independent-particle optics (54 atoms, 45 k-points, 1 k-point for the optics, 68 empty bands): 20 s on 16 vCPUs (AMD EPYC).", "Together these used 29 vCPU-minutes."]}}